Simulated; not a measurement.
{"formula": "Sc2CuAl8", "space_group": "P4/mmm", "property": "electric field gradients and quadrupole couplings", "method": {"name": "r²SCAN", "program": "dft", "known_error": "In our tests on 74 crystals, 83 quadrupole couplings of various elements lay typically 10% from the measured ones, and within 25% four times in five, though small ones can be far off."}, "notes": ["The gradients are for atoms at rest. Vzz is the tensor's principal value of largest size. A coupling is the size of eQVzz/h, for the isotope's tabulated quadrupole moment Q (Stone, IAEA, INDC(NDS)-0833, 2021). A site's number counts its element's sites in the structure's order."], "caution": "Some of these results are doubtful; see the notes after them.", "structure": {"cell": {"a": 4.136, "c": 10.759}, "sites": [["Sc", "2g", 0, 0, 0.3138], ["Cu", "1a", 0, 0, 0], ["Al", "2e", 0, 0.5, 0.5], ["Al", "2h", 0.5, 0.5, 0.309], ["Al", "4i", 0, 0.5, 0.1281]], "relaxed_in": "r²SCAN", "starting_structure": "a calculated one from the Alexandria database"}, "values": {"sites": {"Sc": {"Vzz_1e21_V_per_m2": -0.33, "asymmetry": 0.0, "isotope": "45Sc", "quadrupole_coupling_size_MHz": 1.74, "highest_NQR_line_MHz": 0.373}, "Cu": {"Vzz_1e21_V_per_m2": 0.82, "asymmetry": 0.0, "Vzz_axis": "along c", "isotope": "63Cu", "quadrupole_coupling_size_MHz": 4.35, "highest_NQR_line_MHz": 2.18}, "Al1": {"Vzz_1e21_V_per_m2": 2.2, "asymmetry": 0.05, "isotope": "27Al", "quadrupole_coupling_size_MHz": 7.79, "highest_NQR_line_MHz": 2.34}, "Al2": {"Vzz_1e21_V_per_m2": 1.65, "asymmetry": 0.0, "isotope": "27Al", "quadrupole_coupling_size_MHz": 5.83, "highest_NQR_line_MHz": 1.75}, "Al3": {"Vzz_1e21_V_per_m2": 2.53, "asymmetry": 0.15, "isotope": "27Al", "quadrupole_coupling_size_MHz": 8.96, "highest_NQR_line_MHz": 2.68}}}, "ground_state": {"method": "r²SCAN", "program": "dft", "energy_above_hull_meV_per_atom": 34, "magnetic_order": "none"}, "notes_on_the_results": {"notes": ["At Cu, a coarser mesh of k-points changes the gradient by 6%.", "By Löwdin's projections, Cu's d orbitals hold 9.67 electrons, and dxy + dx²−y² − (dxz + dyz)/2 − dz² is −0.02, with z along the axis of Vzz. These counts move charge from anions to cations, so they compare only between sites with like neighbours, and to about 0.03 electron. A positive imbalance makes Vzz more positive, but uneven p orbitals, which aren't counted, often outweigh it.", "At Sc, Al1, Al2 and Al3, a coarser mesh of k-points may change the gradient by up to a quarter, or by 0.04 × 10²¹ V/m² where it is small."]}, "run_times": {"this_property": ["r²SCAN single point with electric field gradients (11 atoms, 968 k-points): 6 s on 16 vCPUs (AMD EPYC).", "r²SCAN single point with electric field gradients (11 atoms, 486 k-points): 13 s on 4 vCPUs (AMD EPYC).", "r²SCAN single point (11 atoms, 486 k-points): 18 s on 4 vCPUs (AMD EPYC).", "Together these used 3.7 vCPU-minutes."]}}